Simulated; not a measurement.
{"formula": "GdTaO4", "space_group": "C2/c", "property": "infrared spectrum", "method": {"name": "PBEsol, from the harmonic vibrations at Γ and the Born charges", "program": "dft", "known_error": "In our tests of r²SCAN on 200 measured infrared and Raman lines of 41 crystals, half of the frequencies were within 1.6% and nine in ten within 7%, soft ones worst, but no intensity was compared with a measurement; none of those tests was in PBEsol."}, "notes": ["By symmetry, the optical modes are 8Ag + 10Bg, seen in Raman spectra alone; and 7Au + 8Bu, seen in infrared spectra alone.", "The lines are at their harmonic, transverse frequencies. Stability away from Γ wasn't calculated. Only some are described one by one, mostly the strongest. Intensities are areas, averaged over directions and for a mole of the formula as it's written. A relative one has the largest as 100, and is null where symmetry forbids the line. Brackets give the direction of the field that is absorbed. Only the main shares of the kinetic energy are given. A line with no motion named may still stretch bonds.", "The values leave out spin–orbit coupling.", "The remaining notes are on the crystal's structure and ground state.", "In a wide-gap oxide of Ti, V, Nb, Ta, Mo or W, the gap in r²SCAN is typically 0 to 15% below the measured edge of absorption, by our tests.", "r²SCAN can choose the wrong magnetic order, or give one to a crystal that really has none."], "caution": "Some of these results are doubtful; see the notes after them.", "structure": {"cell": {"a": 7.052, "b": 11.092, "c": 5.087, "beta": 130.34}, "sites": [["Gd", "4e", 0, 0.1317, 0.25], ["Ta", "4e", 0, 0.6006, 0.25], ["O", "8f", 0.1547, 0.2917, 0.6607], ["O", "8f", 0.2394, 0.4685, 0.2075]], "relaxed_in": "r²SCAN", "starting_structure": "a calculated one from the Materials Project"}, "values": {"infrared_active_lines": 15, "strongest_line_cm-1": 528, "its_intensity_km_per_mol": 1364, "total_intensity_km_per_mol": 6237, "highest_polar_longitudinal_frequency_cm-1": 810, "lines": [{"frequency_cm-1": 105, "symmetry": "Bg", "relative_intensity": null, "raman_active": true, "kinetic_energy": "Gd 62%, Ta 35%"}, {"frequency_cm-1": 164, "symmetry": "Bu (⊥ b)", "relative_intensity": 21, "raman_active": false, "kinetic_energy": "Gd 47%, O 34%, Ta 18%"}, {"frequency_cm-1": 172, "symmetry": "Bu (⊥ b)", "relative_intensity": 62, "raman_active": false, "kinetic_energy": "O 85%, Gd 15%"}, {"frequency_cm-1": 250, "symmetry": "Au (∥ b)", "relative_intensity": 25, "raman_active": false, "kinetic_energy": "O 93%"}, {"frequency_cm-1": 327, "symmetry": "Bu (⊥ b)", "relative_intensity": 31, "raman_active": false, "kinetic_energy": "O 95%"}, {"frequency_cm-1": 414, "symmetry": "Au (∥ b)", "relative_intensity": 34, "raman_active": false, "kinetic_energy": "O 94%"}, {"frequency_cm-1": 528, "symmetry": "Bu (⊥ b)", "relative_intensity": 100, "raman_active": false, "kinetic_energy": "O 86%", "motion": "stretches Ta–O"}, {"frequency_cm-1": 622, "symmetry": "Au (∥ b)", "relative_intensity": 44, "raman_active": false, "kinetic_energy": "O 96%", "motion": "stretches Ta–O"}, {"frequency_cm-1": 641, "symmetry": "Bu (⊥ b)", "relative_intensity": 88, "raman_active": false, "kinetic_energy": "O 93%", "motion": "stretches Ta–O"}, {"frequency_cm-1": 797, "symmetry": "Ag", "relative_intensity": null, "raman_active": true, "kinetic_energy": "O 98%", "motion": "stretches Ta–O"}], "all_absorbing_lines_cm-1": [134, 155, 164, 172, 190, 250, 282, 327, 379, 414, 525, 528, 622, 641, 779], "their_relative_intensities": [2, 2, 21, 62, 0, 25, 17, 31, 16, 34, 3, 100, 44, 88, 10]}, "ground_state": {"method": "r²SCAN", "program": "dft", "energy_above_hull_meV_per_atom": 0, "magnetic_order": "antiferromagnetic"}, "notes_on_the_results": {"notes": ["Perturbation theory here doesn't take r²SCAN with spin, so the crystal was relaxed again in PBEsol. These results are for that crystal, and the structure that is given is the one from which it began. The new cell is 1.7% smaller, and its gap on the k-mesh is 3.61 eV.", "The second strongest line, at 641 cm⁻¹, is 88% as strong as the strongest, so a small error could make them change places.", "The Born charges, as means over directions and each element's atoms, are 4.34 for Gd, 5.66 for Ta and −2.50 for O."]}, "run_times": {"this_property": ["PBEsol single point (12 atoms, 60 k-points, spin-polarised): 18 s on 4 vCPUs (AMD EPYC).", "PBEsol single point (12 atoms, 288 k-points, spin-polarised): 13 s on 16 vCPUs (AMD EPYC).", "PBEsol relaxation (12 atoms, 60 k-points, spin-polarised, 9 steps): 2.2 min on 4 vCPUs (AMD EPYC).", "PBEsol single point with band energies, 2 runs (12 atoms, 288 k-points, spin-polarised): 16 s (bands at 25 k-points) and 17 s (bands at 111 k-points) on 16 vCPUs (AMD EPYC).", "PBEsol DFPT Γ-point phonons, permittivity and Born charges with their ground state (12 atoms, 60 k-points, 72-point k-mesh for the field's response in a reduced basis, spin-polarised): 3.1 min on 16 vCPUs (AMD EPYC).", "Together these used 72 vCPU-minutes."]}}